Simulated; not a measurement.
{"formula": "CH8BeF4LiNO", "space_group": "P2_1/c", "property": "lattice thermal conductivity", "of": {"temperature_K": 600}, "method": {"name": "the phonons' Boltzmann equation with three-phonon, four-phonon and isotope scattering, and wave-like tunnelling between branches, on forces from r²SCAN+rVV10", "program": "The DFT code, phono3py 4.13 and FourPhonon 1.3, with our own scripts for the force constants", "known_error": "In our tests near 300 K, some in PBEsol, crystals that were too anharmonic for this method or had imaginary modes came out at 0.3 to 4 times the measured value."}, "notes": ["An element's sites are numbered in the order in which the structure lists them.", "Wavevectors q are in the reciprocal axes of the conventional cell.", "The remaining notes are on the crystal's structure and ground state.", "The gap in r²SCAN+rVV10 is typically 20 to 30% too narrow, by our tests."], "caution": "Some of these results are doubtful; see the notes after them.", "values": {"conductivity_W_per_m_K": null}, "structure": {"cell": {"a": 12.166, "b": 4.717, "c": 9.889, "beta": 98.98}, "sites": [["Li", "4e", 0.0058, 0.1737, 0.3502], ["Be", "4e", 0.1295, 0.1724, 0.1172], ["C", "4e", 0.3412, 0.7347, 0.485], ["O", "4e", 0.4573, 0.2286, 0.2824], ["N", "4e", 0.235, 0.7338, 0.3879], ["H", "4e", 0.17, 0.7321, 0.4428], ["H", "4e", 0.2281, 0.5867, 0.8285], ["H", "4e", 0.2284, 0.5582, 0.325], ["H", "4e", 0.3403, 0.5856, 0.0536], ["H", "4e", 0.3476, 0.538, 0.543], ["H", "4e", 0.3771, 0.2399, 0.2544], ["H", "4e", 0.4109, 0.7531, 0.4289], ["H", "4e", 0.4872, 0.086, 0.7599], ["F", "4e", 0.026, 0.2086, 0.6755], ["F", "4e", 0.1199, 0.655, 0.6122], ["F", "4e", 0.1325, 0.2149, 0.4734], ["F", "4e", 0.2353, 0.2517, 0.7209]], "relaxed_in": "r²SCAN+rVV10", "starting_structure": "a measured one from the Crystallography Open Database"}, "ground_state": {"method": "r²SCAN+rVV10", "program": "dft", "energy_above_hull_meV_per_atom": 34, "magnetic_order": "none"}, "notes_on_the_results": {"notes": ["The conductivity isn't settled, since at 600 K the calculated widths of its phonons are on average 70.7% of their frequencies, counting none as over 100%, and we trust this perturbation theory only up to 8%. Without four-phonon scattering, whose calculated rates are unsure once they are so high, the mean width would be 12.3%. The fitted force constants give no imaginary phonon.", "Much of the heat would pass by tunnelling between modes, which this method overestimates in a crystal of weakly bound layers, chains or molecules. The solution itself came to 4.14 W/(m K), as a mean over directions. That and the figures below may be far off, and count as no values. In our tests, crystals that were too anharmonic mostly came out at 0.4 to 0.9 times their measured conductivities, but CuI at 4 times. The force constants were fitted to the forces in 70 randomly displaced supercells, with Born charges found by perturbation theory with r²SCAN.", "By direction, the solution came to 3.83 W/(m K) along a, 5.38 along b and 3.54 along c, and its principal values are 2.45, 4.58 and 5.38. The lowest lies 37° from the normal to a and b. The lowest isn't settled, since much of it is tunnelling between modes, which this method overestimates across weakly bound layers or chains.", "The heat capacity is 3.35 MJ/(m³ K). In displacements as large as classical thermal motion's, the cubic forces are 26% of the harmonic ones. The strongest bonds set that figure, which says little of a loosely held atom. Over all the modes, most of which carry little heat, the phonons' widths are on average 70.7% of their frequencies, and would be 12.3% without four-phonon scattering. Four-phonon collisions make 64% of the scattering of those that carry the heat.", "Half of the heat is carried by phonons below 263 cm⁻¹, and nine tenths below 823, in a spectrum that reaches 3606 and whose widest gap runs from 1706 to 3072. Half is carried by free paths of over 0.16 nm, in modes that hold 1.4% of the heat capacity. Half is carried by phonons that are faster than 2.0 km/s, and half by those that live longer than 0.11 ps. These medians follow whichever modes still carry the heat, so more scattering can raise them.", "By frequency, in steps of 100 cm⁻¹ from zero, the shares of the heat are 46, 0, 12, 12, 4, 6, 1, 3 and 12%, with 4% above 900. By branch, counted from the lowest at each wavevector, the first 6 carry 11, 29, 2, 1, 1 and 1%, and the other 198 together 56%.", "These are the 8 modes with the largest shares of the heat on this mesh of 63 wavevectors, each with its number of equivalent wavevectors, its frequency, speed and lifetime, and their joint share: branch 2 at q = (0, 1/7, 0), ×2, 31 cm⁻¹, 3.0 km/s, 1.1 ps, 12.4%; branch 2 at q = (1/3, 1/7, 0), ×4, 37 cm⁻¹, 2.5 km/s, 0.35 ps, 5.0%; branch 2 at q = (0, 1/7, 1/3), ×4, 40 cm⁻¹, 2.7 km/s, 0.24 ps, 4.1%; branch 1 at q = (0, 1/7, 0), ×2, 22 cm⁻¹, 2.4 km/s, 0.40 ps, 3.0%; branch 2 at q = (1/3, 0, 0), ×2, 19 cm⁻¹, 1.6 km/s, 0.73 ps, 2.4%; branch 2 at q = (1/3, 0, 1/3), ×2, 36 cm⁻¹, 2.3 km/s, 0.43 ps, 2.4%; branch 1 at q = (1/3, 1/7, −1/3), ×4, 38 cm⁻¹, 2.0 km/s, 0.24 ps, 2.3%; branch 1 at q = (1/3, 0, −1/3), ×2, 31 cm⁻¹, 2.1 km/s, 0.25 ps, 1.5%. The modes nearest Γ also stand for the longer waves that the mesh misses, so their shares, and those of the lowest frequencies, depend on the mesh. The four-phonon rates are sampled at random, so the lifetime and share of a mode that is scattered mostly that way can be far off.", "It would be 5% higher without four-phonon scattering, the same with one isotope of each element, and the same by relaxation times, which treat every collision as resisting the flow. Tunnelling between modes gives 99% of it, or 4.1 W/(m K), which is left out of the shares of the heat above. In grains of 100 nm, whose walls scatter every phonon, it is 4.14 W/(m K), or 100% as much. That includes 4.1 W/(m K) of tunnelling, which was calculated again with the walls' scattering added to the modes' widths. Of the heat in those grains, tunnelling aside, half is carried below 263 cm⁻¹ and nine tenths below 823, and the lowest three branches carry 41%. Tunnelling isn't calculated again for the mean values without four-phonon scattering and with one isotope of each element, but is held at 4.1 W/(m K).", "By the fitted force constants, the lowest optical mode at Γ is 49 cm⁻¹, moving the atoms mostly along b, with 67% of its kinetic energy on O and 15% on F; and the lowest mode of the waves that double the cell, at q = (1/2, 0, 0), is 21 cm⁻¹, moving the atoms mostly along b, with 66% of its kinetic energy on F (17% on F1 and 17% on F2) and 10% on N. Under 40 cm⁻¹ the fit can be off by tens of cm⁻¹, and can hide a weak instability. A mode can be low because its atoms are heavy, so these shares needn't show which atom is held most loosely.", "At 600 K its phonons are strongly damped. Heat then also shifts their frequencies, which is left out, and can change the value by a third or more. The widths and the four-phonon share may be too high, and the conductivity too low, since the crystal has stiff bonds, with phonons up to 3606 cm⁻¹, and where such bonds swing, as in a molecular ion, this method can overstate four-phonon scattering. Hydrogen's zero-point motion is large, and its effect on the force constants is left out. In our test, r²SCAN gave LiH 1.5 times its measured conductivity, and NaH 3 times a pressed pellet's.", "In its harmonic spectrum, by frozen waves, a mode at Γ or on the zone's boundary is too soft, beside the calculation's noise, to be sure of its frequency or that it's real.", "The remaining notes are on the crystal's structure and ground state.", "Its volume ends 6% smaller than in the measured structure from which it began. The calculation leaves out thermal and zero-point expansion."]}, "run_times": {"this_property": ["Drawing of randomly displaced supercells: 17 s on 4 vCPUs (AMD EPYC).", "r²SCAN+rVV10 single point, 74 runs: from 10 s (272 atoms, 2 k-points) to 67 s (340 atoms, 3 k-points) on 16 vCPUs, summing to 35 min.", "r²SCAN DFPT permittivity and Born charges with their ground state (68 atoms, 24 k-points, further k-points of its own for the field's response): 27 s on 16 vCPUs (Intel Xeon).", "phono3py and FourPhonon, phonon Boltzmann transport with three-phonon scattering and randomly sampled four-phonon processes, after a fit of force constants to given forces (68 atoms, 63 three-phonon q-points): 48 min on 32 vCPUs (AMD EPYC).", "Together these used 35 vCPU-hours."]}}